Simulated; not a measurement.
{"material": "amorphous Ga₂O₃ on 3C-SiC", "family": "amorphous insulators on silicon, germanium and other cubic channels", "design": {"channel": "3C-SiC", "host": "Ga", "guest": null, "share": 0.2, "nitrogen": 0}, "what": "one periodic stack of amorphous Ga₂O₃ and 3C-SiC(001), with two interfaces", "formula": "Ga40C60O80Si70", "method": "A stack is periodic, with two abrupt interfaces on 3C-SiC(001), and has no native oxide, interlayer, hydrogen or fixed charge. Both of the channel's faces end in Si. The insulator has just enough extra anions to take the electrons of the faces' cut bonds. The insulator was melted and quenched between the faces by the learned potential PET-MAD, with every mass set to 25 u, under restraints that keep the channel whole, its back bonds free of anions, the anions apart and the film unpolarised. Then r²SCAN relaxed it for up to about eight steps at one k-point, with the channel's inner planes held, and lined up the two sides by the potentials at their atoms. The insulator's edges are medians over 6 cells of the glass alone, which PET-MAD quenched and r²SCAN relaxed. They are from PBE0 with 1/ε∞ of exact exchange, in one snapshot of PET-MAD's zero-point and 300 K vibrations. The channel's edges are HSE06's at r²SCAN's lattice, with the valence edge raised as spin–orbit coupling raises r²SCAN's. The code is our DFT code, but for the channel's lattice and spin–orbit shift and the glass's ε∞, which are VASP's.", "check_against_measurements": {"summary": "This method failed its check, against internal photoemission from one group on 12 channels and photoemission from seven groups on silicon. Between channels, a change in the insulator's conduction edge over the channel's valence edge was 0.68 eV off (root mean square), where 0.5 was allowed and predicting no change gives 0.70. A change of insulator was 0.69 eV off for electrons, against 0.64, and 0.87 for holes, against 0.92. Without silica, both were about twice as far off as predicting no change. Against internal photoemission, the conduction edges of insulators other than silica lay 0.5 eV too low on silicon, on average, and 0.5 eV too high on germanium. Barriers for holes were 0.7 eV too high on average, and Al₂O₃'s and HfO₂'s on silicon 0.9 to 2.3 eV too high. Nine of the alloy channels weren't compared, SiGe among them. The channel's gap, which the barrier for electrons subtracts, is unchecked, as are the density, the permittivity and the bonds.", "properties": {}}, "caveats": ["The potential feels no long-range field, and it sets where the ions near the interface end up, and so the interface's dipole. Melting eight pairs again in r²SCAN moved their mean barriers by up to 0.7 eV, and the standard errors leave that out.", "A stack has a gap if r²SCAN gives it over 0.3 eV at its one k-point. The others are averaged in, and the mean is unsound if they are the majority.", "By our own rule, a cell is partly crystallised if its cations' strongest Bragg peak is over half a perfect crystal's. Glassy ones have 0.15 to 0.4 of it, and some lie between.", "The hybrid's gaps of these glasses can miss those of real films by about 2 eV either way. Silica's is 9.9 eV against a measured 8.9 (Afanas'ev and Stesmans, 2000)."], "this_stack": {"electron_barrier_ev": 0.228, "hole_barrier_ev": 2.237, "r2scan_gap_at_one_k_point_ev": 1.924}, "mean_of_all_stacks": {"electron_barrier_ev": -0.382, "hole_barrier_ev": 2.847, "percent_with_a_gap": 100.0}, "partly_crystallised": false, "strongest_bragg_peak_of_the_cations": 0.334, "mean_atom_of_the_channel_faces": {"bonds_to_insulator_anions": 2.0, "bonds_to_insulator_cations": 0.0, "bonds_along_the_face": 0.0, "share_with_under_four_bonds": 0.0}, "largest_force_left_ev_angstrom": 0.099, "quench_ps": 14.7, "structure_from_learned_potential": {"lattice_angstrom": [[8.708, 4.354, 0.0], [-4.354, 8.708, 0.0], [0.0, 0.0, 31.032]], "sites_fractional": [["Si", 0.0159, 0.0039, 0.4159], ["Si", 0.2968, 0.0999, 0.4175], ["Si", 0.2269, 0.4113, 0.4223], ["Si", 0.5102, 0.505, 0.4172], ["Si", 0.3671, 0.8023, 0.4228], ["Si", 0.7284, 0.9044, 0.4247], ["Si", 0.578, 0.1944, 0.416], ["Si", 0.8721, 0.2844, 0.4252], ["Si", 0.7993, 0.5991, 0.4207], ["Si", 0.0887, 0.6947, 0.4174], ["C", 0.2496, 0.2551, 0.3859], ["C", 0.343, 0.9491, 0.3839], ["C", 0.4488, 0.659, 0.3873], ["C", 0.549, 0.3502, 0.3831], ["C", 0.6469, 0.0417, 0.3873], ["C", 0.751, 0.7521, 0.3874], ["C", 0.8504, 0.4431, 0.389], ["C", 0.9488, 0.1552, 0.3863], ["C", 0.0509, 0.8488, 0.3832], ["C", 0.1518, 0.5468, 0.3852], ["Si", 0.0994, 0.2052, 0.351], ["Si", 0.1987, 0.8991, 0.3488], ["Si", 0.3005, 0.6017, 0.3506], ["Si", 0.398, 0.3007, 0.3494], ["Si", 0.4976, 0.9947, 0.3509], ["Si", 0.5992, 0.7049, 0.3518], ["Si", 0.7013, 0.3986, 0.3504], ["Si", 0.7983, 0.099, 0.3508], ["Si", 0.899, 0.8001, 0.3501], ["Si", 0.001, 0.495, 0.3518], ["C", 0.15, 0.05, 0.3157], ["C", 0.45, 0.15, 0.3157], ["C", 0.35, 0.45, 0.3157], ["C", 0.65, 0.55, 0.3157], ["C", 0.55, 0.85, 0.3157], ["C", 0.85, 0.95, 0.3157], ["C", 0.75, 0.25, 0.3157], ["C", 0.05, 0.35, 0.3157], ["C", 0.95, 0.65, 0.3157], ["C", 0.25, 0.75, 0.3157], ["Si", 0.0, 0.0, 0.2806], ["Si", 0.3, 0.1, 0.2806], ["Si", 0.2, 0.4, 0.2806], ["Si", 0.5, 0.5, 0.2806], ["Si", 0.4, 0.8, 0.2806], ["Si", 0.7, 0.9, 0.2806], ["Si", 0.6, 0.2, 0.2806], ["Si", 0.9, 0.3, 0.2806], ["Si", 0.8, 0.6, 0.2806], ["Si", 0.1, 0.7, 0.2806], ["C", 0.25, 0.25, 0.2455], ["C", 0.35, 0.95, 0.2455], ["C", 0.45, 0.65, 0.2455], ["C", 0.55, 0.35, 0.2455], ["C", 0.65, 0.05, 0.2455], ["C", 0.75, 0.75, 0.2455], ["C", 0.85, 0.45, 0.2455], ["C", 0.95, 0.15, 0.2455], ["C", 0.05, 0.85, 0.2455], ["C", 0.15, 0.55, 0.2455], ["Si", 0.1, 0.2, 0.2105], ["Si", 0.2, 0.9, 0.2105], ["Si", 0.3, 0.6, 0.2105], ["Si", 0.4, 0.3, 0.2105], ["Si", 0.5, 1.0, 0.2105], ["Si", 0.6, 0.7, 0.2105], ["Si", 0.7, 0.4, 0.2105], ["Si", 0.8, 0.1, 0.2105], ["Si", 0.9, 0.8, 0.2105], ["Si", 1.0, 0.5, 0.2105], ["C", 0.15, 0.05, 0.1754], ["C", 0.45, 0.15, 0.1754], ["C", 0.35, 0.45, 0.1754], ["C", 0.65, 0.55, 0.1754], ["C", 0.55, 0.85, 0.1754], ["C", 0.85, 0.95, 0.1754], ["C", 0.75, 0.25, 0.1754], ["C", 0.05, 0.35, 0.1754], ["C", 0.95, 0.65, 0.1754], ["C", 0.25, 0.75, 0.1754], ["Si", 0.0, 0.0, 0.1403], ["Si", 0.3, 0.1, 0.1403], ["Si", 0.2, 0.4, 0.1403], ["Si", 0.5, 0.5, 0.1403], ["Si", 0.4, 0.8, 0.1403], ["Si", 0.7, 0.9, 0.1403], ["Si", 0.6, 0.2, 0.1403], ["Si", 0.9, 0.3, 0.1403], ["Si", 0.8, 0.6, 0.1403], ["Si", 0.1, 0.7, 0.1403], ["C", 0.25, 0.25, 0.1052], ["C", 0.35, 0.95, 0.1052], ["C", 0.45, 0.65, 0.1052], ["C", 0.55, 0.35, 0.1052], ["C", 0.65, 0.05, 0.1052], ["C", 0.75, 0.75, 0.1052], ["C", 0.85, 0.45, 0.1052], ["C", 0.95, 0.15, 0.1052], ["C", 0.05, 0.85, 0.1052], ["C", 0.15, 0.55, 0.1052], ["Si", 0.0996, 0.2003, 0.0688], ["Si", 0.2048, 0.8998, 0.0689], ["Si", 0.3003, 0.6003, 0.0708], ["Si", 0.3994, 0.2999, 0.0707], ["Si", 0.4944, 0.9998, 0.0686], ["Si", 0.5991, 0.7004, 0.0685], ["Si", 0.7052, 0.4, 0.0688], ["Si", 0.8001, 0.0998, 0.0707], ["Si", 0.8991, 0.8011, 0.0709], ["Si", 0.9943, 0.5007, 0.069], ["C", 0.1581, 0.0491, 0.0324], ["C", 0.4472, 0.1531, 0.0341], ["C", 0.3499, 0.4502, 0.0366], ["C", 0.6589, 0.5498, 0.0322], ["C", 0.5389, 0.8506, 0.0317], ["C", 0.8488, 0.9503, 0.0362], ["C", 0.7516, 0.2458, 0.0345], ["C", 0.0401, 0.3511, 0.0325], ["C", 0.9473, 0.6551, 0.0351], ["C", 0.2511, 0.7464, 0.0344], ["Si", 0.0046, 0.9861, 0.0018], ["Si", 0.2984, 0.1309, 0.9953], ["Si", 0.1937, 0.4152, 0.0025], ["Si", 0.5052, 0.4858, 0.0021], ["Si", 0.3955, 0.7665, 0.9939], ["Si", 0.6928, 0.9146, 0.0016], ["Si", 0.5999, 0.2001, 0.0006], ["Si", 0.8987, 0.2674, 0.9951], ["Si", 0.8007, 0.6351, 0.9956], ["Si", 0.0981, 0.7003, 0.001], ["Ga", 0.8134, 0.2184, 0.6749], ["Ga", 0.8202, 0.8248, 0.5214], ["Ga", 0.3681, 0.4778, 0.6056], ["O", 0.5384, 0.9895, 0.7868], ["O", 0.7222, 0.3094, 0.8039], ["Ga", 0.6069, 0.7279, 0.5971], ["Ga", 0.6812, 0.8524, 0.7864], ["O", 0.9561, 0.3823, 0.8668], ["Ga", 0.3015, 0.4015, 0.7593], ["O", 0.4599, 0.6206, 0.9751], ["O", 0.2327, 0.6293, 0.5633], ["O", 0.591, 0.862, 0.6412], ["O", 0.4865, 0.3718, 0.643], ["O", 0.9151, 0.2224, 0.7268], ["Ga", 0.5557, 0.2271, 0.5676], ["O", 0.7019, 0.3266, 0.5393], ["O", 0.3347, 0.8867, 0.8537], ["O", 0.1215, 0.1828, 0.5432], ["O", 0.4157, 0.8256, 0.7263], ["O", 0.9465, 0.6493, 0.4433], ["O", 0.9614, 0.1219, 0.9747], ["Ga", 0.4311, 0.8722, 0.6709], ["O", 0.4288, 0.8828, 0.4624], ["O", 0.9695, 0.9843, 0.6097], ["O", 0.3232, 0.8195, 0.9497], ["O", 0.8795, 0.9595, 0.4415], ["O", 0.9383, 0.5563, 0.7868], ["O", 0.6834, 0.8705, 0.4747], ["O", 0.4826, 0.4548, 0.8278], ["O", 0.9189, 0.2672, 0.4763], ["O", 0.2282, 0.9606, 0.5688], ["Ga", 0.5312, 0.9254, 0.5089], ["Ga", 0.5864, 0.6357, 0.8485], ["O", 0.7631, 0.6455, 0.5144], ["Ga", 0.3234, 0.1673, 0.8993], ["O", 0.0625, 0.9917, 0.7078], ["Ga", 0.0496, 0.6418, 0.5557], ["Ga", 0.1782, 0.9664, 0.8246], ["O", 0.7428, 0.5298, 0.6941], ["Ga", 0.5213, 0.1783, 0.6533], ["O", 0.6452, 0.8368, 0.8489], ["Ga", 0.7632, 0.9784, 0.619], ["O", 0.5866, 0.1026, 0.52], ["O", 0.1539, 0.0527, 0.4433], ["Ga", 0.1107, 0.9929, 0.6491], ["O", 0.4862, 0.8079, 0.5513], ["Ga", 0.8638, 0.5377, 0.6443], ["O", 0.0107, 0.8066, 0.5285], ["O", 0.9757, 0.4689, 0.5427], ["O", 0.2096, 0.3924, 0.8124], ["Ga", 0.5775, 0.4327, 0.6927], ["O", 0.4423, 0.6235, 0.886], ["O", 0.3791, 0.3338, 0.5648], ["Ga", 0.8664, 0.6108, 0.7339], ["Ga", 0.7794, 0.498, 0.5477], ["Ga", 0.3199, 0.4831, 0.8593], ["O", 0.4363, 0.6531, 0.615], ["Ga", 0.1081, 0.2769, 0.8483], ["O", 0.7945, 0.7823, 0.7386], ["Ga", 0.506, 0.9655, 0.8459], ["O", 0.5475, 0.3432, 0.9752], ["O", 0.4432, 0.1067, 0.6011], ["O", 0.0475, 0.843, 0.9755], ["O", 0.7368, 0.779, 0.9747], ["O", 0.1873, 0.6303, 0.8642], ["Ga", 0.0975, 0.1536, 0.7463], ["Ga", 0.3179, 0.7896, 0.5781], ["Ga", 0.5298, 0.2792, 0.8165], ["O", 0.1847, 0.3044, 0.7199], ["O", 0.6491, 0.0571, 0.975], ["Ga", 0.1156, 0.6555, 0.8081], ["O", 0.2113, 0.4857, 0.6425], ["Ga", 0.3078, 0.7506, 0.8957], ["O", 0.4189, 0.0602, 0.6886], ["O", 0.2243, 0.7396, 0.4441], ["O", 0.2512, 0.6057, 0.7689], ["Ga", 0.0413, 0.9914, 0.5526], ["O", 0.7435, 0.849, 0.5762], ["O", 0.1782, 0.1713, 0.6364], ["O", 0.2545, 0.3404, 0.8922], ["O", 0.9871, 0.6545, 0.6128], ["O", 0.1709, 0.1031, 0.8665], ["O", 0.7408, 0.537, 0.8673], ["O", 0.0128, 0.1872, 0.8015], ["O", 0.238, 0.0508, 0.7734], ["Ga", 0.062, 0.3296, 0.5126], ["O", 0.3567, 0.0773, 0.9491], ["Ga", 0.1322, 0.659, 0.6523], ["O", 0.2345, 0.8288, 0.6468], ["Ga", 0.4263, 0.6667, 0.755], ["O", 0.8007, 0.0233, 0.6762], ["O", 0.1335, 0.396, 0.4634], ["Ga", 0.1194, 0.3333, 0.6641], ["O", 0.4338, 0.2486, 0.7663], ["O", 0.5865, 0.6773, 0.7878], ["O", 0.9994, 0.6084, 0.692], ["O", 0.6414, 0.2534, 0.6981], ["O", 0.7128, 0.2352, 0.4449], ["Ga", 0.767, 0.1736, 0.5077], ["Ga", 0.2716, 0.1626, 0.5816], ["O", 0.2367, 0.2781, 0.9763], ["Ga", 0.8388, 0.4501, 0.8248], ["O", 0.7213, 0.5589, 0.6026], ["Ga", 0.8531, 0.4565, 0.9127], ["O", 0.8291, 0.3225, 0.9515], ["O", 0.8056, 0.0022, 0.7746], ["O", 0.4404, 0.4998, 0.726], ["O", 0.9319, 0.3508, 0.648], ["O", 0.8765, 0.585, 0.9525], ["O", 0.872, 0.029, 0.5249], ["O", 0.1514, 0.5576, 0.9756], ["O", 0.3758, 0.4561, 0.4438], ["O", 0.6525, 0.5467, 0.4427], ["Ga", 0.8828, 0.9424, 0.7227], ["O", 0.4376, 0.154, 0.4423], ["Ga", 0.4109, 0.0604, 0.7489], ["Ga", 0.8362, 0.1832, 0.7799], ["O", 0.0628, 0.8333, 0.807], ["O", 0.6911, 0.1629, 0.6163], ["O", 0.483, 0.15, 0.861]]}, "structure_after_r2scan": {"lattice_angstrom": [[8.708, 4.354, 0.0], [-4.354, 8.708, 0.0], [0.0, 0.0, 31.032]], "sites_fractional": [["Si", 0.0174, 0.0039, 0.4165], ["Si", 0.2982, 0.1001, 0.418], ["Si", 0.2288, 0.4128, 0.4228], ["Si", 0.5121, 0.5054, 0.4179], ["Si", 0.3686, 0.8006, 0.4234], ["Si", 0.7312, 0.9044, 0.4253], ["Si", 0.5801, 0.1942, 0.4168], ["Si", 0.8754, 0.2857, 0.4253], ["Si", 0.8005, 0.5993, 0.4206], ["Si", 0.0898, 0.695, 0.4177], ["C", 0.2508, 0.2556, 0.3867], ["C", 0.3446, 0.9485, 0.3848], ["C", 0.4498, 0.6583, 0.3876], ["C", 0.5505, 0.35, 0.384], ["C", 0.6487, 0.0418, 0.388], ["C", 0.7519, 0.7527, 0.3878], ["C", 0.8511, 0.4429, 0.3892], ["C", 0.9502, 0.1551, 0.3868], ["C", 0.0517, 0.8493, 0.3837], ["C", 0.1524, 0.5469, 0.3856], ["Si", 0.1004, 0.2054, 0.3512], ["Si", 0.1998, 0.8991, 0.3491], ["Si", 0.301, 0.6018, 0.3508], ["Si", 0.3991, 0.3012, 0.3498], ["Si", 0.4985, 0.9948, 0.3512], ["Si", 0.5996, 0.7049, 0.352], ["Si", 0.7016, 0.3984, 0.3506], ["Si", 0.7993, 0.0991, 0.3511], ["Si", 0.8999, 0.8007, 0.3504], ["Si", 0.0018, 0.4953, 0.3518], ["C", 0.15, 0.05, 0.3157], ["C", 0.45, 0.15, 0.3157], ["C", 0.35, 0.45, 0.3157], ["C", 0.65, 0.55, 0.3157], ["C", 0.55, 0.85, 0.3157], ["C", 0.85, 0.95, 0.3157], ["C", 0.75, 0.25, 0.3157], ["C", 0.05, 0.35, 0.3157], ["C", 0.95, 0.65, 0.3157], ["C", 0.25, 0.75, 0.3157], ["Si", 0.0, 0.0, 0.2806], ["Si", 0.3, 0.1, 0.2806], ["Si", 0.2, 0.4, 0.2806], ["Si", 0.5, 0.5, 0.2806], ["Si", 0.4, 0.8, 0.2806], ["Si", 0.7, 0.9, 0.2806], ["Si", 0.6, 0.2, 0.2806], ["Si", 0.9, 0.3, 0.2806], ["Si", 0.8, 0.6, 0.2806], ["Si", 0.1, 0.7, 0.2806], ["C", 0.25, 0.25, 0.2455], ["C", 0.35, 0.95, 0.2455], ["C", 0.45, 0.65, 0.2455], ["C", 0.55, 0.35, 0.2455], ["C", 0.65, 0.05, 0.2455], ["C", 0.75, 0.75, 0.2455], ["C", 0.85, 0.45, 0.2455], ["C", 0.95, 0.15, 0.2455], ["C", 0.05, 0.85, 0.2455], ["C", 0.15, 0.55, 0.2455], ["Si", 0.1, 0.2, 0.2105], ["Si", 0.2, 0.9, 0.2105], ["Si", 0.3, 0.6, 0.2105], ["Si", 0.4, 0.3, 0.2105], ["Si", 0.5, 1.0, 0.2105], ["Si", 0.6, 0.7, 0.2105], ["Si", 0.7, 0.4, 0.2105], ["Si", 0.8, 0.1, 0.2105], ["Si", 0.9, 0.8, 0.2105], ["Si", 1.0, 0.5, 0.2105], ["C", 0.15, 0.05, 0.1754], ["C", 0.45, 0.15, 0.1754], ["C", 0.35, 0.45, 0.1754], ["C", 0.65, 0.55, 0.1754], ["C", 0.55, 0.85, 0.1754], ["C", 0.85, 0.95, 0.1754], ["C", 0.75, 0.25, 0.1754], ["C", 0.05, 0.35, 0.1754], ["C", 0.95, 0.65, 0.1754], ["C", 0.25, 0.75, 0.1754], ["Si", 0.0, 0.0, 0.1403], ["Si", 0.3, 0.1, 0.1403], ["Si", 0.2, 0.4, 0.1403], ["Si", 0.5, 0.5, 0.1403], ["Si", 0.4, 0.8, 0.1403], ["Si", 0.7, 0.9, 0.1403], ["Si", 0.6, 0.2, 0.1403], ["Si", 0.9, 0.3, 0.1403], ["Si", 0.8, 0.6, 0.1403], ["Si", 0.1, 0.7, 0.1403], ["C", 0.25, 0.25, 0.1052], ["C", 0.35, 0.95, 0.1052], ["C", 0.45, 0.65, 0.1052], ["C", 0.55, 0.35, 0.1052], ["C", 0.65, 0.05, 0.1052], ["C", 0.75, 0.75, 0.1052], ["C", 0.85, 0.45, 0.1052], ["C", 0.95, 0.15, 0.1052], ["C", 0.05, 0.85, 0.1052], ["C", 0.15, 0.55, 0.1052], ["Si", 0.1001, 0.1999, 0.0689], ["Si", 0.2048, 0.8994, 0.0691], ["Si", 0.3007, 0.5999, 0.0709], ["Si", 0.3995, 0.2997, 0.071], ["Si", 0.4949, 0.9997, 0.0691], ["Si", 0.5997, 0.7001, 0.0686], ["Si", 0.7054, 0.3999, 0.069], ["Si", 0.8006, 0.0997, 0.0708], ["Si", 0.8994, 0.8009, 0.0711], ["Si", 0.9947, 0.5004, 0.0693], ["C", 0.1589, 0.0486, 0.033], ["C", 0.448, 0.153, 0.0352], ["C", 0.3504, 0.4495, 0.0371], ["C", 0.6595, 0.5494, 0.0326], ["C", 0.5397, 0.8507, 0.0326], ["C", 0.8496, 0.95, 0.0368], ["C", 0.7526, 0.2463, 0.0348], ["C", 0.0409, 0.3508, 0.0332], ["C", 0.9477, 0.6545, 0.0357], ["C", 0.2517, 0.7464, 0.0348], ["Si", 0.0052, 0.9864, 0.0027], ["Si", 0.3006, 0.1297, 0.9967], ["Si", 0.1947, 0.4132, 0.0035], ["Si", 0.5056, 0.4857, 0.0031], ["Si", 0.3978, 0.7678, 0.9956], ["Si", 0.6937, 0.9137, 0.0028], ["Si", 0.6002, 0.1995, 0.0018], ["Si", 0.9007, 0.2684, 0.9961], ["Si", 0.8017, 0.6345, 0.9965], ["Si", 0.0985, 0.6997, 0.0018], ["Ga", 0.8399, 0.2099, 0.6766], ["Ga", 0.8274, 0.8336, 0.5218], ["Ga", 0.4033, 0.467, 0.6125], ["O", 0.5716, 0.9881, 0.7893], ["O", 0.7552, 0.3062, 0.807], ["Ga", 0.6229, 0.726, 0.5988], ["Ga", 0.7157, 0.8503, 0.7892], ["O", 0.987, 0.3828, 0.8697], ["Ga", 0.3321, 0.4003, 0.7619], ["O", 0.4594, 0.621, 0.9766], ["O", 0.2202, 0.6578, 0.578], ["O", 0.6113, 0.856, 0.6446], ["O", 0.5164, 0.3674, 0.6496], ["O", 0.9457, 0.2169, 0.728], ["Ga", 0.5718, 0.2198, 0.5698], ["O", 0.7146, 0.3245, 0.5426], ["O", 0.3667, 0.8865, 0.8555], ["O", 0.129, 0.1945, 0.5466], ["O", 0.4392, 0.8266, 0.7292], ["O", 0.9472, 0.6497, 0.4438], ["O", 0.9613, 0.1222, 0.976], ["Ga", 0.4509, 0.8746, 0.6737], ["O", 0.4315, 0.8716, 0.4648], ["O", 0.9896, 0.9838, 0.6118], ["O", 0.3306, 0.8216, 0.9507], ["O", 0.882, 0.9605, 0.4432], ["O", 0.9772, 0.5531, 0.7886], ["O", 0.6885, 0.8718, 0.4763], ["O", 0.5179, 0.453, 0.8321], ["O", 0.9231, 0.2731, 0.477], ["O", 0.241, 0.9755, 0.5687], ["Ga", 0.5346, 0.9255, 0.5091], ["Ga", 0.6174, 0.636, 0.8504], ["O", 0.775, 0.6496, 0.5191], ["Ga", 0.3525, 0.1668, 0.9014], ["O", 0.0935, 0.9893, 0.7098], ["Ga", 0.0448, 0.6548, 0.557], ["Ga", 0.2099, 0.9661, 0.827], ["O", 0.775, 0.5267, 0.6985], ["Ga", 0.5477, 0.1752, 0.6567], ["O", 0.6783, 0.8364, 0.8515], ["Ga", 0.7841, 0.9718, 0.6221], ["O", 0.5943, 0.1015, 0.5216], ["O", 0.1554, 0.0534, 0.4441], ["Ga", 0.1327, 0.9948, 0.6508], ["O", 0.4959, 0.8179, 0.5551], ["Ga", 0.8812, 0.5322, 0.6463], ["O", 0.0186, 0.8177, 0.5288], ["O", 0.9867, 0.4751, 0.5449], ["O", 0.2448, 0.3893, 0.8154], ["Ga", 0.6122, 0.4263, 0.6987], ["O", 0.4734, 0.6273, 0.8881], ["O", 0.4001, 0.3332, 0.5691], ["Ga", 0.9121, 0.6074, 0.7344], ["Ga", 0.7897, 0.4972, 0.5503], ["Ga", 0.3528, 0.4826, 0.862], ["O", 0.4571, 0.6452, 0.6154], ["Ga", 0.1387, 0.2775, 0.8508], ["O", 0.8348, 0.7755, 0.7427], ["Ga", 0.5386, 0.9642, 0.8483], ["O", 0.5485, 0.3429, 0.9765], ["O", 0.4594, 0.1079, 0.6052], ["O", 0.0491, 0.8436, 0.977], ["O", 0.7362, 0.778, 0.976], ["O", 0.2173, 0.6276, 0.8665], ["Ga", 0.1285, 0.1528, 0.7484], ["Ga", 0.3295, 0.8083, 0.5817], ["Ga", 0.5628, 0.2781, 0.8196], ["O", 0.2134, 0.3056, 0.7228], ["O", 0.6505, 0.0565, 0.9767], ["Ga", 0.1468, 0.6555, 0.8107], ["O", 0.237, 0.4781, 0.6434], ["Ga", 0.3347, 0.7504, 0.8974], ["O", 0.4459, 0.0612, 0.6923], ["O", 0.2247, 0.7393, 0.4448], ["O", 0.285, 0.6044, 0.7731], ["Ga", 0.0512, 0.0032, 0.5536], ["O", 0.7593, 0.8473, 0.5786], ["O", 0.1977, 0.1733, 0.6395], ["O", 0.2863, 0.3409, 0.895], ["O", 0.9861, 0.6596, 0.615], ["O", 0.2005, 0.1033, 0.8684], ["O", 0.7746, 0.54, 0.867], ["O", 0.0428, 0.1913, 0.8033], ["O", 0.2683, 0.0507, 0.7759], ["Ga", 0.067, 0.3344, 0.5132], ["O", 0.368, 0.0771, 0.9516], ["Ga", 0.1565, 0.6536, 0.6436], ["O", 0.2631, 0.8365, 0.6467], ["Ga", 0.4561, 0.6673, 0.7569], ["O", 0.8273, 0.0142, 0.6794], ["O", 0.1391, 0.4022, 0.465], ["Ga", 0.1401, 0.3356, 0.6677], ["O", 0.4648, 0.2476, 0.7698], ["O", 0.6145, 0.6799, 0.7901], ["O", 0.0385, 0.6002, 0.6913], ["O", 0.6727, 0.2466, 0.7027], ["O", 0.7157, 0.2344, 0.4463], ["Ga", 0.7724, 0.1768, 0.5069], ["Ga", 0.2859, 0.1684, 0.5839], ["O", 0.2367, 0.2753, 0.9776], ["Ga", 0.8742, 0.448, 0.826], ["O", 0.7335, 0.5522, 0.6059], ["Ga", 0.8762, 0.4587, 0.914], ["O", 0.8368, 0.3273, 0.9522], ["O", 0.8394, 0.9992, 0.7772], ["O", 0.4735, 0.4978, 0.7301], ["O", 0.9532, 0.3475, 0.6505], ["O", 0.8805, 0.5895, 0.9533], ["O", 0.8779, 0.0368, 0.5279], ["O", 0.1518, 0.5557, 0.977], ["O", 0.3783, 0.4564, 0.4446], ["O", 0.6545, 0.5484, 0.4438], ["Ga", 0.9161, 0.937, 0.7255], ["O", 0.4403, 0.1506, 0.4435], ["Ga", 0.4424, 0.0597, 0.7522], ["Ga", 0.8666, 0.1811, 0.7812], ["O", 0.0938, 0.833, 0.8105], ["O", 0.7131, 0.156, 0.6203], ["O", 0.5145, 0.1484, 0.8641]]}, "definitions": "The barrier for holes is the channel's valence edge less the insulator's, and that for electrons is the insulator's conduction edge less the channel's. By our own rule, the glass's valence edge passes over one filled level for every 20 anions, which in oxides usually puts it 0.2 to 0.7 eV under the highest, and with nitrogen can put it further. Its conduction edge passes over up to as many empty levels that are spread over fewer than ten atoms.", "run_times": ["r²SCAN and HSE06 on the channel's crystal in our DFT code (8 atoms): 9 s on 16 vCPUs (AMD EPYC).", "melt, quench and vibrations of the glass with PET-MAD, 6 runs (125 atoms): 2,142 to 2,286 s each on 4 vCPUs (AMD EPYC).", "r²SCAN relaxation of the glass in our DFT code, 6 runs (125 atoms): 135 to 645 s each on 16 vCPUs (AMD EPYC, Intel Xeon).", "levels of the glass in our DFT code, once with HSE06 and twice with dielectric-dependent PBE0, 6 runs (125 atoms): 434 to 827 s each on 16 vCPUs (AMD EPYC).", "melt and quench of the insulator on the channel with PET-MAD, 10 runs (250 atoms): 698 to 1,848 s each on 16 vCPUs (AMD EPYC, Intel Xeon).", "r²SCAN relaxation of the stack in our DFT code, 10 runs (250 atoms): 93 to 293 s each on 16 vCPUs (AMD EPYC, Intel Xeon)."]}